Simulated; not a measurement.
{"formula": "Y5Pa2O12", "space_group": "C2/m", "property": "relaxed structure and formation energy", "method": {"name": "r²SCAN", "program": "dft", "known_error": "On compounds of Pa to Cm in our tests, with or without rVV10, it missed over 50 measured formation enthalpies by 0.07 to 0.08 eV per atom and 147 volumes by 2.2% on average. Its competing phases and elements may have used any of our builds. Put on one zero, their energies agreed within 0.13 meV per atom in nine of ten, but about one magnetic run in fifty ended in another state."}, "notes": ["The values with spin–orbit coupling rest on a further run, with no atom moved and the spins started along c. All the others leave it out. With Pa to Cm we haven't tested the coupling's effect on the formation energy against measurement, and it can differ much between functionals and between programs.", "The hull is built from a list of measured and predicted phases of these elements, in the same method. Most of those were relaxed by a learned potential and then loosely by DFT, which in a few left the potential's cell as it was.", "In our tests the cohesive energies of 22 transition metals missed by 0.4 eV per atom on average, and a compound carries its elements' errors in proportion.", "In our tests the cohesive energies of Th to Cm missed by up to 1 eV per atom.", "A label such as Y1 counts that element's sites, in the structure's order.", "The formation energy is relative to hcp Y (ferromagnetic in r²SCAN, unlike the real metal; the moments lower that metal by about 40 meV per Y atom), tetragonal Pa and O₂ molecules.", "Our list of phases has no other structure of this formula, so none was compared.", "Few compounds of Pa have been made, so a missing competing phase is likelier than usual.", "A partly filled 5f shell has several states in r²SCAN, and a calculation can end in one that is up to 0.1 eV per atom above the lowest, with another gap and another ranking of the magnetic orders.", "The moments on protactinium are the spins alone, without the orbital moment, which opposes the spin and is usually as large or larger. The real moments on protactinium, and their order, may be quite different, or they may vanish.", "Protactinium has no stable isotope, so this crystal is radioactive.", "With spin–orbit coupling a gap in r²SCAN is usually too narrow, so it needn't be nearer the real one than the gap without.", "r²SCAN can choose the wrong magnetic order, or give one to a crystal that really has none."], "caution": "Some of these results are doubtful; see the notes after them.", "values": {"formation_energy_eV_per_atom": -3.68, "energy_above_hull_meV_per_atom": 240, "cohesive_energy_eV_per_atom": 7.23, "band_gap_eV": 0.92, "gap_is_direct": false, "least_direct_gap_eV": 0.93, "density_g_per_cm3": 6.42, "volume_Å3_per_atom": 14.95, "magnetic_order": "ferromagnetic", "kind_of_order_is_decided_in_this_method": false, "net_moment_μB_per_formula_unit": 1.0, "formation_energy_with_spin_orbit_eV_per_atom": -3.689, "band_gap_with_spin_orbit_eV": 0.8, "dimensions_of_bonding": 3, "is_polar": false, "nearest_neighbours_Å": {"Pa–O": 2.12, "Y–O": 2.19}, "neighbours": {"Y1": "6 O (2 at 2.19 and 4 at 2.39 Å) [YO₆ octahedron, angles 83 to 97°]", "Y2": "7 O (2 at 2.31, 4 at 2.37 and 1 at 2.59 Å)", "Y3": "7 O (5 at 2.28 to 2.31 and 2 at 2.95 Å)", "Pa": "6 O (2 at 2.12 and 4 at 2.23 Å) and 1 Pa at 2.81 Å [PaO₆ octahedron, angles 82 to 102°]", "O1": "1 Y at 2.19 Å and 2 Pa at 2.23 Å", "O2": "2 Pa at 2.23 Å and 2 Y at 2.31 and 2.59 Å", "O3": "4 Y at 2.30 to 2.39 Å", "O4": "1 Pa at 2.12 Å and 3 Y (1 at 2.28, 1 at 2.37 and 1 at 2.95 Å)"}, "shortest_distances_of_other_pairs_Å": {"Y–Y": 3.39, "Y–Pa": 3.6}, "lowest_mixture_of_other_formulas": [{"formula": "Y2O3", "space_group": "Ia-3", "share_of_atoms": 0.526, "formation_energy_eV_per_atom": -3.871, "structure_is_from": "the Materials Project"}, {"formula": "YPa2O6", "space_group": "Immm", "share_of_atoms": 0.474, "formation_energy_eV_per_atom": -3.972, "structure_is_by_analogy": true}], "energy_above_that_mixture_meV_per_atom": 240}, "structure": {"cell": {"a": 12.413, "b": 6.18, "c": 7.778, "beta": 107.82}, "sites": [["Y", "2a", 0, 0, 0], ["Y", "4i", 0.2944, 0, 0.1353], ["Y", "4i", 0.3118, 0, 0.7083], ["Pa", "4h", 0, 0.2276, 0.5], ["O", "4i", 0.0218, 0, 0.2901], ["O", "4i", 0.4925, 0, 0.6842], ["O", "8j", 0.1514, 0.2554, 0.0586], ["O", "8j", 0.1773, 0.2631, 0.6151]], "relaxed_in": "r²SCAN", "before_relaxation": {"source": "a guess, made by putting other elements into a known structure and scaling its cell", "space_group": "C2/m", "cell": {"a": 12.806, "b": 6.083, "c": 7.676, "beta": 107.54}, "sites": [["Y", "2a", 0, 0, 0], ["Y", "4i", 0.3017, 0, 0.1368], ["Y", "4i", 0.3094, 0, 0.6762], ["Pa", "4h", 0, 0.2409, 0.5], ["O", "4i", 0.0009, 0, 0.3051], ["O", "4i", 0.499, 0, 0.6959], ["O", "8j", 0.1542, 0.2506, 0.0738], ["O", "8j", 0.166, 0.2662, 0.5854]]}}, "notes_on_the_results": {"notes": ["DFT reaches this structure both by itself and after a learned potential has taken the relaxation's first steps. No distortion of lower symmetry was looked for, except any that an order of spins or orbitals brings, so the crystal may be unstable against one.", "Another state ties with parallel spins, which are shown by convention.", "The lowest orders that were compared lie within 1 meV per magnetic atom of each other, so in this method the crystal would order only below about 10 K, if at all, unless other pairs of spins couple more strongly.", "Through its 6 O, Y1 shares edges with 2 Y, and corners with 8 Y (Y–O–Y 123 to 131°) and 4 Pa. Through its 7 O, Y2 shares edges with 7 Y and 2 Pa, and corners with 3 Y. Through its 7 O, Y3 shares edges with 6 Y and 2 Pa, and corners with 3 Y and 2 Pa. Through its 6 O, Pa shares edges with 4 Y and 2 Pa, and corners with 4 Y.", "The magnetic order is undecided, since the lowest states are too close to rank with confidence.", "The band gap is indirect, from a point near k = (0.02, 0.38, −0.01) to the zone-boundary point k = (0.5, 0.5, 0). At their nearest, the two edges' k-points lie 0.28 Å⁻¹ apart. Both edges of the gap belong to the majority spin. The least direct gap within one spin lies at a point near k = (0.06, 0.43, −0.05). r²SCAN puts the filled 5f levels of protactinium too high and the empty ones too low, so the real gap may be much wider than r²SCAN's, as it was by 1.5 to 2 eV in our tests of three dioxides. Here k is in the reciprocal axes of the conventional cell."]}, "run_times": {"relaxation_and_ground_state": ["The learned potential PET-MAD, first guess at the structure, which DFT may not use (19 atoms): 12 s on 4 vCPUs (AMD EPYC).", "r²SCAN single point, 6 runs (19 atoms): from 11 s (48 k-points, light settings) to 26 s (48 k-points, spin-polarised, light settings) on 4 vCPUs (Intel Xeon), summing to 2.0 min.", "r²SCAN single point, 12 runs (spin-polarised): from 11 s (38 atoms, 25 k-points, light settings) to 98 s (38 atoms, 90 k-points) on 16 vCPUs (Intel Xeon), summing to 6.6 min.", "r²SCAN relaxation, 2 runs (19 atoms, spin-polarised): 22 s (36 k-points, 7 steps) and 24 s (72 k-points, 8 steps) on 16 vCPUs (Intel Xeon).", "r²SCAN single point (19 atoms, 48 k-points, spin-polarised, light settings): 76 s on 4 vCPUs (Intel Xeon).", "r²SCAN single point, 5 runs (38 atoms, spin-polarised, light settings): from 41 s to 78 s (both of those: 24 k-points) on 16 vCPUs (Intel Xeon), summing to 4.6 min.", "r²SCAN single point with band energies, 3 runs (19 atoms, spin-polarised): from 27 s (180 k-points, bands at 24 k-points) to 53 s (48 k-points, bands at 20 k-points) on 16 vCPUs (Intel Xeon), summing to 2.2 min.", "r²SCAN+SOC single point with band energies, 2 runs (19 atoms, 48 k-points): 39 s (bands at 20 k-points) and 54 s (with a search for the band edges over many further k-points) on 16 vCPUs (Intel Xeon).", "Together these used 4.4 vCPU-hours."]}}